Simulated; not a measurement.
{"formula": "AgCrTiS4", "space_group": "P1", "property": "Bader charges", "method": {"name": "r²SCAN, with Bader's analysis of the density", "program": "our DFT code", "known_error": "In our tests on over 100 crystals, our DFT code's and VASP's mean charges of an element differed by 0.01 e in the median, and by about 0.3 e at most, in perchlorates, where our DFT code's match a calculation with all the electrons."}, "notes": ["Sites are numbered by element in the order of the structure's list, and are given only where an element's atoms differ by 0.05 e or more.", "A Bader charge is not an oxidation state: in a salt it's usually smaller, and in an alloy it also counts how the atoms share the space.", "Our own script averages the atoms' charges, and gives any maximum of the density on a bond between two like atoms of a non-metal or metalloid to those atoms.", "The remaining notes are on the crystal's structure and ground state.", "r²SCAN can choose the wrong magnetic order, or give one to a crystal that really has none."], "caution": "The crystal's structure or ground state is in some doubt; see the notes after the results.", "structure": {"cell": {"a": 5.967, "b": 6.929, "c": 13.706, "alpha": 75.42, "beta": 90.79, "gamma": 90.01}, "sites": [["Ag", "1a", 0, 0, 0], ["Ag", "1a", 0.0018, 0.7231, 0.5289], ["Ag", "1a", 0.6274, 0.4698, 0.0295], ["Ag", "1a", 0.6675, 1.2398, 0.5017], ["Cr", "1a", -0.0016, 0.1073, 0.7528], ["Cr", "1a", 0.1363, 0.108, 0.2559], ["Cr", "1a", 0.1373, 0.5998, 0.2562], ["Cr", "1a", 0.4927, 0.8622, 0.7553], ["Ti", "1a", 0.0156, 0.6222, 0.7557], ["Ti", "1a", 0.6384, 0.369, 0.2525], ["Ti", "1a", 0.6024, 0.8637, 0.2607], ["Ti", "1a", 0.4934, 0.333, 0.757], ["S", "1a", 0.2897, 0.9068, 0.1508], ["S", "1a", 0.2935, 0.4061, 0.1518], ["S", "1a", 0.163, 0.3058, 0.8585], ["S", "1a", 0.1684, 0.8069, 0.8613], ["S", "1a", 0.3379, 0.66, 0.6521], ["S", "1a", 0.4661, 0.0536, 0.364], ["S", "1a", 0.4678, 0.5502, 0.3626], ["S", "1a", 0.3245, 0.1582, 0.6481], ["S", "1a", 0.669, 0.0511, 0.8615], ["S", "1a", 0.8003, 0.1478, 0.1525], ["S", "1a", 0.8022, 0.6638, 0.1521], ["S", "1a", 0.6653, 0.5614, 0.8511], ["S", "1a", 0.8195, 0.916, 0.6503], ["S", "1a", 0.9746, 0.3029, 0.3589], ["S", "1a", 0.9683, 0.8072, 0.3499], ["S", "1a", 0.8255, 0.4019, 0.6508]], "relaxed_in": "r²SCAN", "starting_structure": "a calculated one from the Materials Project"}, "values": {"mean_charges_e": {"Ag": 0.53, "Cr": 1.4, "Ti": 1.86, "S": -0.95}, "charges_of_unlike_sites_e": {"Ag1": 0.58, "Ag2": 0.49, "Ag3": 0.49, "Ag4": 0.57, "S1": -0.93, "S2": -0.95, "S3": -0.97, "S4": -0.93, "S5": -0.95, "S6": -0.96, "S7": -0.97, "S8": -0.94, "S9": -0.93, "S10": -0.97, "S11": -0.95, "S12": -0.95, "S13": -0.94, "S14": -0.94, "S15": -0.91, "S16": -0.98}, "mean_basin_volumes_Å3": {"Ag": 21.3, "Cr": 9.5, "Ti": 8.8, "S": 24.4}}, "ground_state": {"method": "r²SCAN", "program": "our DFT code", "energy_above_hull_meV_per_atom": 18, "magnetic_order": "antiferromagnetic"}, "notes_on_the_results": {"notes": ["The remaining notes are on the crystal's structure and ground state.", "The crystal's relaxation moved far from the starting structure.", "Another structure of this formula, one from the Materials Project in space group I2_12_12_1, lies 14 meV per atom below the crystal.", "Without a U, the gap in r²SCAN of a compound with moments on an open d shell can be several times too narrow."]}, "run_times": {"this_property": ["Our DFT code, r²SCAN single point with Bader charges (56 atoms, 48 k-points, spin-polarised): 21 min on 16 vCPUs (Intel Xeon)."]}}